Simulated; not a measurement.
{"formula": "Zr2AuAl", "space_group": "I4/mmm", "property": "optical response and colour of a metal", "method": {"name": "r²SCAN", "program": "dft", "known_error": "In our tests on 21 metals, its reflectance near 633 nm missed the measured one by 4 percentage points in the median, but by 19 to 28 in copper, TiN and AuAl₂, and in an earlier test by 38 in VN."}, "notes": ["The spectrum is that of independent particles, without local fields or spin–orbit coupling. The free electrons' damping isn't calculated, but taken as 0.1 eV. The transitions between bands are smeared by 0.1 eV, and their lifetimes, which would smooth peaks and dips, are left out.", "A reflectance is a flat surface's at normal incidence, and the colour is that of its mirror reflection in daylight. They and ε are means over polarisations. The film is free-standing and has that mean ε, and the sunlight is AM1.5G. The sphere is far smaller than the wavelength, and a value for a range is a mean over photon energy.", "r²SCAN puts the filled d bands of Au too high, so any transitions from them begin too low, in a true metal by some tenths of an eV.", "The lowest plasmon is taken as the first energy at which ε₁ rises through zero with an ε₂ under 2, or under 5 if that zero is sharp. The strongest peak of energy loss can lie far higher. Over 8 eV ε₁ often grazes zero, so the plasmon can be many eV wide, and another zero could have counted. Its energy hasn't been tested against measurement."], "values": {"unscreened_plasma_energy_of_free_electrons_eV": 5.18, "least_unscreened_plasma_energy_over_polarisations_eV": 4.21, "polarisation_of_plasmon_and_onset": "across c", "lowest_plasmon_eV": 15.07, "interband_onset_eV": null, "reflectance_percent": {"450 nm": 46, "550 nm": 43, "633 nm": 47, "650 nm": 48}, "permittivity_at_633_nm": {"ε1": -0.52, "ε2": 12}, "interband_ε2": {"0.5 eV": 52, "0.75 eV": 37, "1 eV": 26, "1.25 eV": 18, "1.5 eV": 15, "2 eV": 12, "3 eV": 14, "5 eV": 9.2}, "plasmonic_quality_−ε1/ε2_at_633_nm": 0.04, "colour_CIELAB": {"L*": 72, "a*": 3, "b*": -2, "C*": 4}, "sunlight_absorbed_by_an_opaque_piece_percent": 42, "daylight_through_a_10_nm_film_percent": 34, "width_of_hyperbolic_range_eV": 0.0, "absorption_of_a_small_sphere_in_water_um2_per_um3": {"400 to 700 nm": 17, "700 to 1350 nm": 6.9}, "mean_interband_ε2_from_800_to_2500_nm": 27}, "structure": {"cell": {"a": 4.283, "c": 8.393}, "sites": [["Zr", "4d", 0, 0.5, 0.25], ["Au", "2a", 0, 0, 0], ["Al", "2b", 0, 0, 0.5]], "relaxed_in": "r²SCAN", "starting_structure": "a calculated one from the Alexandria database"}, "ground_state": {"method": "r²SCAN", "program": "dft", "energy_above_hull_meV_per_atom": 80, "magnetic_order": "none"}, "notes_on_the_results": {"notes": ["The free electrons' plasma energy is 5.18 eV (5.6 across c and 4.2 along c). The plasmon is given for light polarised across c, where the crystal conducts best. That polarisation's ε₁ first rises through zero at 2.03 eV, but with an ε₂ of 12 that is too damped to count as a plasmon. The lowest zero that is sharp, or has little loss, is the plasmon at 15.07 eV.", "For light polarised across c, the ε₂ of the transitions between bands is already over 1 at 0.3 eV, the lowest energy that is looked at, so no onset is given. A clear window, in which it stays under 1 just above the plasmon, is looked for only where the plasmon lies under 5 eV.", "At 633 nm, by axis, ε is −0.99 + 12i across c and 0.40 + 13i along c.", "The absorption of a small sphere of it in water has no strong, clear peak between 0.5 and 5 eV, but rises to 49 μm² per μm³ by 5 eV. The sphere's plasmon needs ε₁ near −3.5 and a small ε₂.", "From 4.42 eV to 7.05 eV, ε₁ is negative for one polarisation and positive for another, and that is the widest of several such stretches. But to count as hyperbolic it has to be larger in size than ε₂ in both, and no such range is 0.05 eV wide. Within that stretch it comes nearest at 6.68 eV, where ε is −2.8 + 6.9i across c and 2.6 + 8.4i along c."]}, "run_times": {"this_property": ["r²SCAN single point with independent-particle optics (4 atoms, 800 k-points, 400-point k-mesh for the optics, 58 bands, k·p interpolation between the k-points): 33 s on 4 vCPUs (Intel Xeon)."]}}